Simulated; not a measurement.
{"formula": "Nd(SO4)(OH)", "space_group": "P2_1/c", "property": "point defect", "of": {"defect": "Nd vacancy"}, "method": {"name": "r²SCAN supercell at one k-point, searched from several starting structures in PBEsol, corrected for its size, and set against HSE06's band edges", "program": "VASP 6.6.1, with our DFT code for the band edges and the permittivity, and pydefect 0.10.1 for the correction"}, "notes": ["Charges from +3 to −3 were calculated, in a supercell of 128 atoms whose images lie 9.6 Å apart. There, at one mean-value k-point, away from Γ, VASP relaxed 83 defect structures with PBEsol, and then, with r²SCAN, the best at each charge that the defect held. A relaxation stops, often at its first step in the second functional, once it is predicted to gain under 4 meV more in the first or 8 meV in the second, and that gain is counted. One that runs out of steps may have up to 50 meV left. The size correction (after Kumagai and Oba) uses a static permittivity of 7.7 to 10.5 by axis.", "Aligned by the mean electrostatic potential, HSE06's valence-band top lies 0.83 eV below r²SCAN's, and its conduction-band bottom 0.35 eV above r²SCAN's, whose gap is 6.21 eV with the supercell's settings. The 4f electrons of Nd are held in the core, so any band edge, level or trapping that they would bring is left out. Unless it is said below, a deep level stays put while those edges move, so its depth changes by that edge's shift.", "The remaining notes are on the crystal's structure and ground state.", "Nd is calculated as trivalent, with its 4f electrons held in the core, so their moment and levels are left out. Its PAW file is pslibrary's, regenerated with an added f projector that was set by agreement with VASP.", "The gap in r²SCAN is usually too narrow, but the 4f levels that are left out, above all Pr's and Tb's, can really lie inside a wide gap, and make the real one narrower still."], "caution": "Some of these results are doubtful; see the notes after them.", "structure": {"cell": {"a": 4.491, "b": 12.491, "c": 7.043, "beta": 111.34}, "sites": [["Nd", "4e", 0.1642, 0.0644, 0.3019], ["H", "4e", 0.2101, 0.6543, 0.9742], ["S", "4e", 0.4052, 0.1455, 0.8869], ["O", "4e", 0.198, 0.0687, 0.9488], ["O", "4e", 0.2278, 0.2455, 0.8185], ["O", "4e", 0.2363, 0.5852, 0.0413], ["O", "4e", 0.3014, 0.6654, 0.4386], ["O", "4e", 0.4717, 0.0963, 0.7157]], "relaxed_in": "r²SCAN", "starting_structure": "a measured one from the Crystallography Open Database"}, "values": {"host_band_gap_eV": 7.38, "stable_charges": null, "transition_levels": [{"charges": "+2/+1", "above_valence_band_eV": null, "below_conduction_band_eV": null}, {"charges": "+1/0", "above_valence_band_eV": null, "below_conduction_band_eV": null}, {"charges": "0/-1", "above_valence_band_eV": 2.01, "below_conduction_band_eV": 5.38}, {"charges": "-1/-3", "above_valence_band_eV": 2.71, "below_conduction_band_eV": 4.68}], "formation_energy_with_fermi_level_at_valence_band_top_eV": {"+2": 2.31, "+1": null, "0": 5.02, "-1": 7.03, "-2": 9.87, "-3": 12.44}, "formation_energy_with_fermi_level_in_mid_gap_eV": 1.36, "growth_for_these_energies": {"favours_the_defect": "most", "chemical_potentials_from_elements_at_0_K_eV": {"Nd": -8.88}, "in_equilibrium_with": ["O₂ gas at 1000 K and 1 bar", "solid Nd₂(SO₄)₃ from the Materials Project", "solid Nd₂(SO₄)₃·8H₂O from the Materials Project"]}, "opposite_growth": {"chemical_potentials_from_elements_at_0_K_eV": {"Nd": -6.46}, "in_equilibrium_with": ["H₂ gas at 1000 K and 1 bar", "elemental S", "solid Nd₂O₂(SO₄) (structure by analogy)"], "adds_to_formation_energy_eV": 2.42}, "unpaired_electrons_outside_4f_shells": {"+2": 1, "+1": 0, "0": 1, "-1": 0, "-3": 0}, "capture_of_a_carrier": {"charge_before": -1, "captures": "electron", "zero_phonon_line_eV": 4.54, "relaxation_energy_eV": 4.41, "mean_phonon_energy_meV": null, "huang_rhys_factor": null, "classical_barrier_to_nonradiative_capture_eV": null, "emission_peak_if_radiative_eV": null, "emission_width_at_300_K_eV": null}}, "ground_state": {"method": "r²SCAN", "program": "our DFT code", "energy_above_hull_meV_per_atom": 0, "magnetic_order_without_4f_moments": "none"}, "notes_on_the_results": {"notes": ["The level (−1/−3) takes more than one electron at once (negative U), and there the charge −2 lies 0.14 eV higher.", "At a charge of −3, one H atom nearby moves 1.5 Å towards the site, and then has 1 O at 0.98 Å, while one other H atom moves 0.8 Å towards the site. At a charge of −1, one H atom nearby moves 1.8 Å towards the site, and then has 1 O at 1.01 Å, while one other H atom moves 1.7 Å towards the site, and two O have formed a bond of 1.46 Å. At a charge of 0, with one unpaired electron and 95% of the atoms' spin on two O, one H atom nearby moves 2.8 Å, and then has 1 O at 1.02 Å, while one other H atom moves 2.0 Å, and two O have formed a bond of 1.35 Å. At a charge of +2, with one unpaired electron and 85% of the atoms' spin on three O, one H atom nearby moves 2.9 Å, and then has 1 O at 1.00 Å, while one other H atom moves 2.1 Å, and two O have formed a bond of 1.23 Å.", "At a charge of +1 it or the atoms near it can rearrange, but the best such structure that was found misses being stable by 0.16 eV where it comes nearest: one H atom nearby moves 2.8 Å, and then has 1 O at 1.02 Å, while one other H atom moves 2.0 Å, and two O have formed a bond of 1.33 Å.", "At a charge of −1 the defect can capture an electron from the conduction-band bottom, which frees 4.54 eV. The atoms then rearrange, by 9.4 amu^½ Å in mass-weighted distance, and give 4.41 eV to phonons, so the emission peaks at 0.13 eV. Of that relaxation, 0.29 eV is the correction for the cell's size, mostly for the ions' polarisation beyond it. The motion and its forces are only those within the cell. An atom moves by 1.5 Å or more, so that distance is too long if a like site lies nearer. By the forces that set off that motion, the phonons' mean energy is 59 meV, and so the Huang–Rhys factor is 75. That makes the band 1.20 eV wide at half its height in the cold, and 1.33 eV at 300 K. The two states' parabolas cross 0.00 eV up, which is the classical barrier to capture without light. Any error in HSE06's gap passes into these energies. This capture is at the level (−1/−2), 2.84 eV above the valence-band top and 4.54 eV below the conduction-band bottom. That isn't among the levels above, since the state at a charge of −2 misses being stable by 0.14 eV where it comes nearest. In that state, with one unpaired electron and 69% of the atoms' spin on one O, one H atom nearby moves 1.6 Å towards the site, and then has 1 O at 0.99 Å, while one other H atom moves 0.8 Å towards the site. One pair of parabolas doesn't describe so long a move, so the phonons' energy, the Huang–Rhys factor and the barrier can't be trusted. By these energies so much of what the capture frees goes to phonons that it would hardly give light, so its peak and width are only for information. The electron is taken from its band's edge, though by this method it first traps itself in this crystal, by 0.84 eV, which would lower the zero-phonon line by as much. In our tests in GaN, this method's emission peaks were 0.15 to 0.9 eV too low.", "At a charge of +3, +1 and −1 at least one starting structure didn't settle, or rearranged the whole cell, and is left out. At a charge of −1 or above, the vacancy's holes can bond the anions around it in many ways. So further starting structures brought those anions together, or moved one towards the empty site. The most promising new structures, if any, were also relaxed in r²SCAN, and count where it finds them clearly lower. A still lower one isn't ruled out.", "The closed shell at a charge of +1 came out unstable beside a stable open one, from whose structure it wasn't started. So a lower form or spin of it may have been missed, and its energy and levels aren't settled.", "These numbers aren't settled, and are only for information. The charges that came out stable are +2, 0, −1 and −3. With the Fermi level at the valence-band top, the formation energy came out at 3.82 eV at a charge of +1. Counted from the valence-band top, the runs put the level (+2/0) at 1.36 eV.", "With the Fermi level at the valence-band top, the formation energy is 3.97 eV at a charge of +3. By these runs that charge is never stable, and in a larger cell the defect may not keep it.", "H₂ and O₂ are taken as no richer than at 1000 K and 1 bar, and all else is at 0 K. With the Fermi level less than 3.24 eV below the conduction-band bottom its energy is below zero, so it would form until it had pushed the Fermi level back.", "The size correction reaches 2.1 eV, so the energy at a charge of −3 is less sure. Only the nearest neighbours are listed, so longer bonds may be left out. HSE06 often makes so wide a gap too narrow, by a few tenths of an eV or, in the widest, by over 2 eV, so levels may lie further from one edge or both than is given, and one just inside the true gap may be missed. The edges' error also passes into the formation energies of charged states, and of those with a shallow or localised carrier."], "on_the_method": {"known_error": "This sort of defect wasn't checked systematically, but donors' levels deeper than 0.1 eV were 0.4 eV from measured ones on average, and anion vacancies' 0.6 eV; formation energies were 0.5 eV off for Schottky and Frenkel pairs, nearly all in halides, and a like calculation of neutral oxygen vacancies was 0.8 eV off."}}, "run_times": {"this_property": ["Our DFT code, r²SCAN single point (32 atoms, 24 k-points): 28 s on 4 vCPUs (Intel Xeon).", "Our DFT code, HSE06 single point with band energies (32 atoms, 12 k-points, bands at 4 k-points): 2.2 min on 16 vCPUs (Intel Xeon).", "Our DFT code, r²SCAN single point with band energies (32 atoms, 56 k-points, bands at 4 k-points): 10 s on 16 vCPUs (Intel Xeon).", "Our DFT code, r²SCAN DFPT Γ-point phonons, permittivity and Born charges with their ground state (32 atoms, 24 k-points): 18 min on 16 vCPUs (Intel Xeon).", "pydefect, finite-size charge corrections, 98 runs: 2 to 6 s each on 4 vCPUs, summing to 4.8 min.", "Its runs, timed or not, include those on the perfect crystal, and any on an element, but not those behind its hull of competing phases."]}}